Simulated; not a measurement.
{"formula": "Sr2TcO4", "space_group": "I4/mmm", "property": "band gap and magnetic moments under pressure", "method": {"name": "r²SCAN, from cells of slightly less and more volume with the shape and atoms relaxed, at 0 K", "program": "dft", "known_error": "In our tests of r²SCAN on nine mostly stiff crystals without moments, the gap's dE/d ln V was on average 1.0 eV from the measured one and its dE/dP 7 meV per GPa, though a soft crystal's error per GPa can be many times that, and those tests say nothing of a magnet's slopes."}, "notes": ["The remaining notes are on the crystal's structure and ground state.", "r²SCAN can choose the wrong magnetic order, or give one to a crystal that really has none."], "caution": "The crystal's structure or ground state is in some doubt; see the notes after the results.", "structure": {"cell": {"a": 3.925, "c": 12.677}, "sites": [["Sr", "4e", 0, 0, 0.3538], ["Tc", "2a", 0, 0, 0], ["O", "4c", 0, 0.5, 0], ["O", "4e", 0, 0, 0.1619]], "relaxed_in": "r²SCAN", "starting_structure": "a calculated one from the Materials Project"}, "values": {"gap_slope_with_pressure_meV_per_GPa": -22.9, "gap_slope_with_log_volume_eV": 3.24, "least_direct_gap_slope_with_log_volume_eV": 2.21, "log_moment_slope_with_log_volume": 0.61, "hydrostatic_bulk_modulus_GPa": 142}, "ground_state": {"method": "r²SCAN", "program": "dft", "energy_above_hull_meV_per_atom": 0, "band_gap_eV": 1.48, "magnetic_order": "antiferromagnetic"}, "notes_on_the_results": {"notes": ["With 2% less and more volume (steps of 0.02 in ln V), and the shape and atoms relaxed, in the same magnetic order, the pressure changes by +2.97 and −2.69 GPa, which is a bulk modulus of 142 GPa. Each 1% of volume changes a by 0.32% and c by 0.35%.", "The r²SCAN gap changes by −66 meV when squeezed and by +64 meV when stretched, so dE/d ln V is 3.24 eV and dE/dP is −22.9 meV per GPa.", "The least direct gap changes by −44 meV when squeezed and by +44 meV when stretched, so its dE/d ln V is 2.21 eV and its dE/dP is −15.6 meV per GPa.", "The integral of the spin density's size, which is 0.36 μB per atom, changes by −1.23% when squeezed and by +1.19% when stretched, so d ln m/d ln V is 0.61.", "The remaining notes are on the crystal's structure and ground state.", "Without a U, the gap in r²SCAN of a compound with moments on an open d shell can be several times too narrow."]}, "run_times": {"this_property": ["r²SCAN relaxation in a fixed cell, 6 runs (14 atoms, 200 k-points, spin-polarised): from 8 s (1 step) to 15 s (4 steps) on 16 vCPUs (AMD EPYC), summing to 74 s.", "r²SCAN single point with band energies, 3 runs (14 atoms, 200 k-points, bands at 48 k-points, spin-polarised): 12 to 16 s each on 16 vCPUs (AMD EPYC), summing to 42 s.", "Together these used 31 vCPU-minutes."]}}